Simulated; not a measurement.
{"formula": "Ru2ZrIn", "space_group": "Fm-3m", "property": "Bader charges", "method": {"name": "r²SCAN, with Bader's analysis of the density", "program": "our DFT code", "known_error": "In our tests on over 100 crystals, our DFT code's and VASP's mean charges of an element differed by 0.01 e in the median, and by about 0.3 e at most, in perchlorates, where our DFT code's match a calculation with all the electrons."}, "notes": ["A Bader charge is not an oxidation state: in a salt it's usually smaller, and in an alloy it also counts how the atoms share the space.", "Our own script averages the atoms' charges, and gives any maximum of the density on a bond between two like atoms of a non-metal or metalloid to those atoms.", "Electrons between the atoms, as in an electride, count as an atom's unless the density has a maximum there."], "values": {"mean_charges_e": {"Ru": -0.97, "Zr": 1.59, "In": 0.36}, "mean_basin_volumes_Å3": {"Ru": 19.3, "Zr": 12.7, "In": 15.7}}, "structure": {"cell": {"a": 6.45}, "sites": [["Ru", "8c", 0.25, 0.25, 0.25], ["Zr", "4a", 0, 0, 0], ["In", "4b", 0.5, 0.5, 0.5]], "relaxed_in": "r²SCAN", "starting_structure": "a calculated one from the Alexandria database"}, "ground_state": {"method": "r²SCAN", "program": "our DFT code", "energy_above_hull_meV_per_atom": 24, "magnetic_order": "none"}, "run_times": {"this_property": ["Our DFT code, r²SCAN single point with Bader charges (4 atoms, 15×15×15 k-mesh): 9 s on 4 vCPUs (AMD EPYC)."]}}